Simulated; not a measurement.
{"material": "amorphous Ga₂₈Sb₁₅Ge₁₄Te₄₃", "family": "selector and phase-change alloys", "design": {"base": "Te", "second": "Ga", "second_percent": 28, "third": "Sb", "third_percent": 15, "fourth": "Ge", "fourth_percent": 14}, "nominal_atomic_percent": {"Ga": 28.0, "Ge": 14.0, "Sb": 15.0, "Te": 43.0}, "method": "One cell of this glass, which learned potentials quenched from the melt and DFT then relaxed. One cell's values scatter about the glass's. The melts were cooled under a load, which was chosen to bring six trial glasses near their measured densities. So fast a quench leaves more disorder than a real glass has, and the composition may really crystallise or unmix. VASP then calculated the cells in r²SCAN+rVV10 at one k-point, without spin. A cell counts as relaxed if no force is over 0.15 eV/Å. A learned potential proposes how the ions follow a strain or a field, and directions in which it slides are pinned. That can leave one cell's modulus a fifth too high. The moduli are Voigt's averages, an upper bound. Neighbours are counted within 0.4 Å of the sum of their covalent radii but not across four-membered rings, and their means are over the atoms. The mean bond length averages each kind of bond's median. The formation energy is from the elements' crystals and molecules, whose runs had their own cutoff and k-meshes, with no correction. The electrons' responses are plain r²SCAN's. The spectrum is of independent electrons on a finer mesh, with the empty bands raised by HSE06's shift. Tauc's line is fitted where α is 100,000 to 400,000 per cm. The index is at 1550 nm, from that spectrum alone. The index leaves out the defects' absorption, below the Tauc gap or under 0.25 eV in r²SCAN. A nearly gapless cell's index can be a fifth from the others'.", "check_against_measurements": {"summary": "Against measurements on chalcogenide films and glasses, this method's mean error, and its root-mean-square error in a change, were: density 3% low and 4% (32 cases, and 1 with no value); Young's modulus 14% low and 20% (32 cases); index 7% high and 11% (18 cases); dielectric constant κ 4% high and 24% (8 cases, and 2 with no value); Tauc gap 22% low and 29% (27 cases). Over amorphous materials of all sorts, they were 1% high and 2% for 50 bond lengths, and 1% high and 13% for 53 coordination numbers. Between like materials the Tauc gap did no better than predicting no change. There were too few cases to judge dielectric constant κ. No formation energy or thermal conductivity was compared.", "properties": {"density": {"bar": "met", "least_change_taken_as_resolved": "10%"}, "Young's modulus": {"bar": "missed, with an error in a change of 20%, against a bar of 13% and 44% for predicting no change", "least_change_taken_as_resolved": "22%"}, "refractive index": {"bar": "missed, with an error in a change of 11%, against a bar of 3.5% and 22% for predicting no change", "least_change_taken_as_resolved": "13%"}, "mean bond length": {"bar": "missed, with an error in a change of 2.7% among films, against a bar of 2% and 22% for predicting no change", "least_change_taken_as_resolved": "4%"}, "mean coordination number": {"bar": "missed, with an error in a change of 13% (15% among films), against a bar of 10% and 69% for predicting no change", "least_change_taken_as_resolved": "17%"}}, "failed": {"Tauc gap, between like materials": "an error in a change of 29%, against a bar of 9% and 24% for predicting no change"}}, "atoms_in_the_cell": {"Ga": 29, "Ge": 14, "Sb": 15, "Te": 44}, "density_g_per_cm3": 5.557, "youngs_modulus_gpa": 36.529, "mean_coordination": 3.275, "mean_bond_length_angstrom": 2.686, "formation_energy_ev_per_atom": -0.131, "static_dielectric_constant": 21.784, "refractive_index": 4.153, "tauc_gap_ev": 0.772, "bulk_modulus_gpa": 25.822, "shear_modulus_gpa": 14.447, "electronic_dielectric_constant": 14.183, "hse06_gap_between_levels_at_gamma_ev": 0.952, "failures": [], "structure_from_the_learned_potential": {"cubic_cell_side_angstrom": 14.63, "positions_angstrom": {"Ga": [[7.187, 11.719, 9.753], [2.225, 2.636, 4.965], [11.093, 1.062, 4.807], [13.523, 10.003, 10.061], [9.432, 6.673, 0.307], [7.798, 5.435, 5.695], [1.151, 9.133, 2.136], [8.327, 1.464, 9.38], [4.347, 1.307, 13.265], [1.435, 13.982, 10.813], [10.101, 3.129, 12.484], [13.763, 12.244, 4.435], [2.185, 11.095, 8.988], [12.346, 5.094, 1.502], [0.931, 11.408, 13.495], [12.272, 3.871, 13.074], [12.183, 2.675, 9.432], [4.114, 8.854, 14.22], [3.356, 6.397, 4.392], [6.089, 4.77, 8.772], [3.476, 14.468, 2.517], [1.254, 2.602, 0.018], [14.139, 8.836, 6.234], [11.956, 4.958, 5.724], [3.39, 11.149, 4.758], [9.887, 9.805, 11.826], [6.141, 10.294, 6.216], [12.752, 8.422, 4.151], [5.696, 0.824, 6.814]], "Ge": [[2.157, 3.431, 8.419], [5.53, 12.126, 11.826], [1.444, 3.279, 12.229], [12.781, 12.244, 9.212], [9.956, 5.85, 4.561], [7.648, 8.727, 12.082], [7.078, 0.009, 4.921], [8.917, 1.995, 7.052], [12.804, 2.688, 5.462], [2.998, 6.019, 1.992], [8.824, 13.089, 5.719], [3.269, 5.006, 12.186], [10.995, 8.477, 7.482], [3.093, 3.75, 1.159]], "Sb": [[5.404, 7.976, 7.236], [10.05, 8.496, 4.343], [8.663, 1.933, 3.932], [12.179, 13.998, 3.12], [14.007, 13.37, 14.505], [2.775, 11.83, 11.531], [5.921, 13.304, 2.938], [5.682, 10.526, 3.575], [7.452, 6.285, 13.19], [9.59, 0.836, 1.365], [9.08, 5.173, 11.11], [7.991, 13.138, 0.931], [11.498, 9.794, 14.021], [0.825, 6.892, 0.754], [5.002, 3.811, 13.909]], "Te": [[13.056, 6.602, 7.456], [5.926, 7.043, 4.534], [9.792, 4.737, 2.195], [10.549, 1.073, 10.86], [3.04, 1.139, 6.992], [8.301, 2.632, 14.274], [11.357, 8.303, 10.165], [6.282, 10.337, 13.745], [11.312, 12.574, 14.084], [5.946, 9.297, 10.085], [13.479, 10.346, 2.455], [13.875, 6.1, 3.33], [6.963, 3.331, 10.745], [7.808, 6.746, 8.074], [10.623, 14.381, 7.103], [2.02, 8.816, 4.681], [3.722, 5.588, 9.602], [10.427, 4.039, 7.926], [13.872, 4.238, 10.989], [0.029, 1.902, 3.79], [4.182, 2.396, 3.153], [9.956, 12.247, 3.433], [12.429, 10.922, 6.805], [13.889, 1.782, 7.668], [1.859, 5.002, 6.072], [0.95, 8.807, 8.617], [13.303, 2.724, 0.594], [2.396, 0.13, 0.07], [11.946, 6.456, 13.91], [6.414, 14.333, 13.141], [8.409, 11.019, 7.301], [5.195, 7.135, 1.153], [6.032, 3.562, 6.452], [6.277, 14.368, 9.185], [13.932, 0.13, 12.067], [3.0, 1.579, 10.856], [0.592, 13.127, 8.384], [2.725, 10.776, 0.812], [2.424, 7.495, 12.69], [9.162, 8.915, 1.629], [14.081, 9.414, 12.633], [1.795, 13.161, 4.159], [4.128, 11.801, 7.264], [9.244, 12.235, 11.213]]}}, "structure_relaxed_by_dft": {"cubic_cell_side_angstrom": 14.63, "positions_angstrom": {"Ga": [[7.04, 11.691, 9.837], [2.312, 2.546, 4.862], [11.183, 0.978, 4.936], [13.403, 10.023, 10.086], [9.361, 6.678, 0.35], [7.764, 5.305, 5.705], [1.162, 9.101, 2.055], [8.322, 1.546, 9.416], [4.31, 1.325, 13.084], [1.315, 14.013, 10.846], [9.98, 3.163, 12.611], [14.172, 11.989, 4.467], [2.114, 11.193, 8.91], [12.375, 5.196, 1.568], [0.962, 11.359, 13.51], [12.181, 3.901, 13.142], [12.17, 2.686, 9.498], [4.186, 8.821, 14.15], [3.368, 6.388, 4.302], [6.01, 4.742, 8.764], [3.717, 14.417, 2.292], [1.214, 2.591, 0.056], [14.13, 9.942, 6.033], [11.948, 4.96, 5.845], [3.435, 11.086, 4.61], [9.889, 9.739, 11.769], [6.064, 10.287, 6.177], [12.831, 8.552, 4.305], [5.682, 0.807, 6.804]], "Ge": [[2.074, 3.313, 8.276], [5.401, 12.214, 11.769], [1.379, 3.344, 12.265], [12.558, 12.317, 9.473], [9.943, 5.79, 4.606], [7.648, 8.698, 12.046], [7.045, 14.619, 4.878], [8.928, 2.124, 7.107], [12.852, 2.714, 5.494], [3.011, 5.963, 1.93], [8.742, 13.092, 5.829], [3.229, 5.035, 12.099], [10.982, 8.362, 7.48], [3.127, 3.702, 1.104]], "Sb": [[5.341, 7.937, 7.165], [10.044, 8.469, 4.422], [8.789, 1.843, 3.984], [12.494, 13.889, 3.414], [14.1, 13.25, 0.077], [2.716, 11.846, 11.474], [6.173, 13.246, 2.773], [5.774, 10.501, 3.507], [7.355, 6.303, 13.23], [9.877, 0.882, 1.424], [9.033, 5.215, 11.181], [8.76, 12.879, 1.194], [11.454, 9.755, 14.057], [0.828, 6.833, 0.685], [4.985, 3.822, 13.801]], "Te": [[13.192, 6.771, 7.182], [5.951, 6.938, 4.496], [9.824, 4.719, 2.208], [10.493, 1.121, 10.956], [3.018, 0.991, 6.893], [8.207, 2.399, 14.375], [11.361, 8.174, 10.168], [6.278, 10.393, 13.651], [11.388, 12.589, 13.971], [5.911, 9.155, 10.09], [13.544, 10.392, 2.278], [13.954, 6.187, 3.346], [6.923, 3.381, 10.782], [7.728, 6.695, 8.054], [10.508, 14.422, 7.239], [2.041, 8.766, 4.595], [3.617, 5.577, 9.517], [10.494, 4.129, 8.024], [13.807, 4.311, 11.042], [0.042, 1.869, 3.773], [4.306, 2.329, 3.071], [10.183, 12.127, 3.666], [11.864, 10.972, 7.154], [13.908, 1.816, 7.747], [1.869, 4.924, 5.937], [0.752, 9.034, 8.398], [13.264, 2.794, 0.64], [2.412, 0.121, 14.621], [11.877, 6.511, 13.945], [6.303, 14.3, 13.109], [8.223, 11.016, 7.398], [5.22, 7.121, 1.142], [5.882, 3.522, 6.44], [6.261, 14.477, 9.205], [13.927, 0.117, 12.304], [2.83, 1.639, 10.775], [0.405, 13.168, 8.469], [2.802, 10.715, 0.767], [2.425, 7.512, 12.655], [9.122, 8.924, 1.671], [14.071, 9.396, 12.657], [2.009, 13.179, 3.936], [4.037, 11.818, 7.159], [9.322, 12.146, 10.999]]}}, "run_times": ["melt and quench on a learned NEP in LAMMPS, and an anneal on PET-MAD-S 1.6, 6 runs (98 to 102 atoms): 651 to 689 s each on 4 vCPUs (Intel Xeon).", "r²SCAN+rVV10 relaxation in VASP, 6 runs (98 to 102 atoms): 517 to 760 s each on 16 vCPUs (AMD EPYC, Intel Xeon).", "r²SCAN response to a field in VASP, 4 runs (98 to 102 atoms): 2,447 to 3,560 s each on 16 vCPUs (AMD EPYC).", "r²SCAN+rVV10 force constants in VASP, 4 runs (98 to 102 atoms): 532 to 1,049 s each on 16 vCPUs (AMD EPYC).", "r²SCAN+rVV10 elastic constants in VASP, 6 runs (98 to 102 atoms): 790 to 1,578 s each on 16 vCPUs (AMD EPYC).", "HSE06 levels in VASP, 4 runs (98 to 102 atoms): 148 to 239 s each on 16 vCPUs (AMD EPYC, Intel Xeon).", "r²SCAN optical spectrum in VASP, 4 runs (98 to 102 atoms): 413 to 548 s each on 16 vCPUs (AMD EPYC)."]}